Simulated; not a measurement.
{"series": "Loss of an alkene from NEtMe in M(NEtMe)4, in the gas", "what_changes": "the central atom, M", "about": "These values are gathered from the members' own records, and the series may have further members that aren't given here. A pair of members is compared in the methods that have both. The methods disagree on it if two put it in opposite orders, each by more than any stated margin, and it's otherwise too close to tell if one is within that margin. Signs are counted likewise. A percentage is null where the mean size is within the margin. Agreement between methods doesn't show that they're right.", "quantities": [{"quantity": "the reaction's enthalpy at 298 K, in kJ/mol", "methods_and_checks": ["Single points, in Gaussian bases, on PBE0-D3(BJ) structures, with shared vibrational and spin–orbit terms. CCSD(T) is in a triple-zeta basis, with MP2's correction to quadruple zeta. A member may never have been made. The check that follows covers only the members that are marked as within it. On 16 measured enthalpies of reductive elimination (of H2, CH4, SiH4 or a halogen, mostly from groups 13 and 14), ωB97M-V is off by a mean of 11 kJ/mol (3.7%), and passes the marks that were set beforehand."], "members": [{"member": "Ti(NEtMe)4", "ωB97M-V": 80.5, "PBE0-D3(BJ)": 95.8, "r²SCAN-D4": 85.1, "ωB97M(2)": 84.1}, {"member": "Zr(NEtMe)4", "ωB97M-V": 76.7, "PBE0-D3(BJ)": 92.2, "r²SCAN-D4": 81.3, "ωB97M(2)": 80.0}, {"member": "Hf(NEtMe)4", "ωB97M-V": 77.0, "PBE0-D3(BJ)": 91.9, "r²SCAN-D4": 80.5, "ωB97M(2)": 80.7}, {"member": "V(NEtMe)4", "ωB97M-V": 85.3, "PBE0-D3(BJ)": 99.1, "r²SCAN-D4": 90.7, "ωB97M(2)": 89.9}, {"member": "Mo(NEtMe)4", "ωB97M-V": 88.4, "PBE0-D3(BJ)": 102.2, "r²SCAN-D4": 93.2, "ωB97M(2)": 92.2}, {"member": "Si(NEtMe)4", "ωB97M-V": 82.6, "PBE0-D3(BJ)": 94.7, "r²SCAN-D4": 85.1, "ωB97M(2)": 83.9}, {"member": "Ge(NEtMe)4", "ωB97M-V": 84.6, "PBE0-D3(BJ)": 96.2, "r²SCAN-D4": 87.2, "ωB97M(2)": 85.3}, {"member": "Sn(NEtMe)4", "ωB97M-V": 83.0, "PBE0-D3(BJ)": 93.5, "r²SCAN-D4": 85.3, "ωB97M(2)": 82.6}, {"member": "Pb(NEtMe)4", "ωB97M-V": 74.9, "PBE0-D3(BJ)": 88.2, "r²SCAN-D4": 79.5, "ωB97M(2)": 79.0}], "agreement": {"margin": 4.0, "all methods": {"on_each_member's_sign": {"agree": 9, "disagree": 0}, "on_each_pair's_order": {"agree": 13, "disagree": 0, "too_close_to_tell": 23}}, "PBE0-D3(BJ) against ωB97M-V": {"on_each_member's_sign": {"agree": 9, "disagree": 0}, "on_each_pair's_order": {"agree": 14, "disagree": 0, "too_close_to_tell": 22}, "mean_difference": 13.4, "mean_absolute_difference_as_percent_of_the_mean_size": 16.5, "mean_absolute_difference_in_changes_between_members_as_percent_of_their_mean_size": 38.2}, "r²SCAN-D4 against ωB97M-V": {"on_each_member's_sign": {"agree": 9, "disagree": 0}, "on_each_pair's_order": {"agree": 18, "disagree": 0, "too_close_to_tell": 18}, "mean_difference": 3.88, "mean_absolute_difference_as_percent_of_the_mean_size": 4.8, "mean_absolute_difference_in_changes_between_members_as_percent_of_their_mean_size": 25.0}, "ωB97M(2) against ωB97M-V": {"on_each_member's_sign": {"agree": 9, "disagree": 0}, "on_each_pair's_order": {"agree": 15, "disagree": 0, "too_close_to_tell": 21}, "mean_difference": 2.74, "mean_absolute_difference_as_percent_of_the_mean_size": 3.5, "mean_absolute_difference_in_changes_between_members_as_percent_of_their_mean_size": 36.5}}}, {"quantity": "the saddle point's enthalpy over the separate reactants at 298 K, in kJ/mol", "methods_and_checks": ["Single points, in Gaussian bases, on PBE0-D3(BJ) structures, with shared vibrational and spin–orbit terms. CCSD(T) is in a triple-zeta basis, with MP2's correction to quadruple zeta. A member may never have been made. The check that follows covers only the members that are marked as within it. A check on 9 measured activation energies (of β-hydride elimination from alkyls of B, Al and Ga, and of the decay of SiH4, Si2H6 and GeH4) missed its marks, as only 5 gave a saddle in PBE0. With ωB97M-V added for such saddles, 9 of the same cases give one, and ωB97M-V is off by a mean of 10 kJ/mol (6.3%), and most on Si2H6, whose saddle lies under its products. Its changes between like molecules are 83% off, and too few are clear for a verdict."], "members": [{"member": "Ti(NEtMe)4", "ωB97M-V": 269.9, "PBE0-D3(BJ)": 263.2, "r²SCAN-D4": 255.2, "ωB97M(2)": 268.5}, {"member": "Zr(NEtMe)4", "ωB97M-V": 265.1, "PBE0-D3(BJ)": 259.2, "r²SCAN-D4": 255.4, "ωB97M(2)": 265.6}, {"member": "Hf(NEtMe)4", "ωB97M-V": 273.7, "PBE0-D3(BJ)": 266.6, "r²SCAN-D4": 261.9, "ωB97M(2)": 273.9}, {"member": "V(NEtMe)4", "ωB97M-V": 272.6, "PBE0-D3(BJ)": 262.8, "r²SCAN-D4": 253.5, "ωB97M(2)": 270.3}, {"member": "Mo(NEtMe)4", "ωB97M-V": 279.2, "PBE0-D3(BJ)": 272.2, "r²SCAN-D4": 264.8, "ωB97M(2)": 279.8}, {"member": "Si(NEtMe)4", "ωB97M-V": 284.8, "PBE0-D3(BJ)": 282.3, "r²SCAN-D4": 277.3, "ωB97M(2)": 286.1}, {"member": "Ge(NEtMe)4", "ωB97M-V": 274.5, "PBE0-D3(BJ)": 269.1, "r²SCAN-D4": 263.8, "ωB97M(2)": 275.1}, {"member": "Sn(NEtMe)4", "ωB97M-V": 264.6, "PBE0-D3(BJ)": 251.8, "r²SCAN-D4": 244.5, "ωB97M(2)": 261.1}, {"member": "Pb(NEtMe)4", "ωB97M-V": 256.2, "PBE0-D3(BJ)": 228.4, "r²SCAN-D4": 208.6, "ωB97M(2)": 249.9}], "agreement": {"margin": 4.0, "all methods": {"on_each_member's_sign": {"agree": 9, "disagree": 0}, "on_each_pair's_order": {"agree": 26, "disagree": 0, "too_close_to_tell": 10}}, "PBE0-D3(BJ) against ωB97M-V": {"on_each_member's_sign": {"agree": 9, "disagree": 0}, "on_each_pair's_order": {"agree": 27, "disagree": 0, "too_close_to_tell": 9}, "mean_difference": -9.44, "mean_absolute_difference_as_percent_of_the_mean_size": 3.5, "mean_absolute_difference_in_changes_between_members_as_percent_of_their_mean_size": 72.8}, "r²SCAN-D4 against ωB97M-V": {"on_each_member's_sign": {"agree": 9, "disagree": 0}, "on_each_pair's_order": {"agree": 26, "disagree": 0, "too_close_to_tell": 10}, "mean_difference": -17.3, "mean_absolute_difference_as_percent_of_the_mean_size": 6.4, "mean_absolute_difference_in_changes_between_members_as_percent_of_their_mean_size": 116.9}, "ωB97M(2) against ωB97M-V": {"on_each_member's_sign": {"agree": 9, "disagree": 0}, "on_each_pair's_order": {"agree": 29, "disagree": 0, "too_close_to_tell": 7}, "mean_difference": -1.14, "mean_absolute_difference_as_percent_of_the_mean_size": 0.7, "mean_absolute_difference_in_changes_between_members_as_percent_of_their_mean_size": 27.9}}}]}